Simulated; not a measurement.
{"formula": "Tl3Co2Br8", "space_group": "P-1", "property": "orbital make-up of the electronic states", "method": {"name": "r²SCAN+U+rVV10 (U = 2.3 eV on Co), with Löwdin's projections of the states", "program": "our DFT code", "known_error": "In our tests on eleven compounds of Cr to Ni, VASP's U, which acts on other orbitals than our DFT code's, gave the d states 1 to 9 points more of the valence edge, in one made the lowest empty state another band's, and moved the d states' centre up by up to 0.4 eV and the anion's p down by up to 0.6 in the five where those were compared, while another choice of orbitals often changes a share by 10 to 60% of itself."}, "notes": ["Our DFT code projects the states on free atoms' orbitals, made orthogonal by Löwdin's method, and our own script averages over energy, so counts and shares are approximate.", "A shell's centre is the mean energy of the middle 80% of its filled states, over all its element's atoms, and its marks are the means around their 10% and 90% points. Its count includes its share of the bonds, so a formally empty shell has one too.", "Energies are from the Fermi level, and states are counted down to −12 eV, or −17 for Tl 6s, Tl 6p and Br 4p. A shell may have gaps between its marks, so its centre is a mean and needn't be a level. Weight in a distant band can pull a mark far out, and the centre too.", "The U lowers the filled states of the shell that it acts on and raises the empty ones, so these figures depend on its size.", "Densities of states are of both spins, and are converged to about 5%, except beside narrow peaks and in dips. Those at the Fermi level are averaged over about 0.1 eV, so beside a steep edge they take in its tail.", "The rest of the states lies in shells that aren't named, such as most elements' outer s, or in no orbital, as between the atoms. Most metals' empty p shells aren't projected on, so their neighbours' counts and shares take in part of that weight.", "These states are calculated without spin–orbit coupling, which would split Br 4p and Tl 6p.", "The remaining notes are on the crystal's structure and ground state.", "r²SCAN+U+rVV10 can choose the wrong magnetic order, or give one to a crystal that really has none.", "With a U, an order of the d orbitals can distort a crystal far more than it really does."], "caution": "The crystal's structure or ground state is in some doubt; see the notes after the results.", "structure": {"cell": {"a": 7.473, "b": 7.529, "c": 9.395, "alpha": 88.3, "beta": 67.79, "gamma": 60.59}, "sites": [["Tl", "1a", 0, 0, 0], ["Tl", "2i", 0.3375, 0.8807, 0.3906], ["Co", "2i", 0.2049, 0.3948, 0.2135], ["Br", "2i", 0.0024, 0.7609, 0.3009], ["Br", "2i", 0.04, 0.7406, 0.6969], ["Br", "2i", 0.3418, 0.3686, 0.936], ["Br", "2i", 0.49, 0.2137, 0.309]], "relaxed_in": "r²SCAN+U+rVV10 (U = 2.3 eV on Co)", "starting_structure": "a calculated one from the Alexandria database"}, "values": {"filled_shells": {"Tl 6s": {"electrons_per_atom": 1.9, "centre_eV": -3.55, "lower_mark_eV": -5.1, "upper_mark_eV": -0.4}, "Tl 6p": {"electrons_per_atom": 0.9, "centre_eV": null, "lower_mark_eV": null, "upper_mark_eV": -0.9}, "Co 3d": {"electrons_per_atom": 7.3, "centre_eV": -3.36, "lower_mark_eV": -5.0, "upper_mark_eV": -0.8}, "Br 4p": {"electrons_per_atom": 5.4, "centre_eV": -1.72, "lower_mark_eV": -3.9, "upper_mark_eV": -0.5}}, "states_at_the_fermi_level_per_eV_per_atom": 0.39, "mean_states_per_eV_per_atom_in_ranges_from_the_fermi_level": {"−1.5 to 0 eV": 1.33, "−0.3 to 0 eV": 0.59, "0 to 0.3 eV": 0.25, "0 to 1.5 eV": 0.051}, "shares_at_the_fermi_level_percent": {"Br 4p": 68, "Tl 6s": 22, "Co 3d": 8, "Tl 6p": 1, "the rest": 1}, "states_at_the_fermi_level_per_eV_per_atom_of_its_element": {"Tl 6s": 0.37, "Tl 6p": 0.025, "Co 3d": 0.19, "Br 4p": 0.43}}, "ground_state": {"method": "r²SCAN+U+rVV10", "program": "our DFT code", "energy_above_hull_meV_per_atom": 98, "magnetic_order": "ferromagnetic", "kind_of_order_is_decided_in_this_method": false}, "notes_on_the_results": {"notes": ["Part of Tl 6p lies far down, among the s bands, which pull its lower mark down to −14.2 eV, and can pull its centre too, which comes out at −4.57 eV, so neither is given as a value.", "Within 1.5 eV of the Fermi level the density of states, per eV and atom and averaged over about 0.1 eV, is highest (2.02) at −0.80 eV. It stays above half of that from −1.63 to −0.33 eV, which reaches beyond those 1.5 eV. Within 1.5 eV of the Fermi level it is lowest (0.000) at the upper end of that range.", "The remaining notes are on the crystal's structure and ground state.", "The crystal's relaxation began in space group C2/m with 13 atoms in the primitive cell, and didn't keep that symmetry.", "The magnetic order is undecided, since the lowest states are too close to rank with confidence.", "The electrons with a U may settle in several states, and this is the lowest that a search found in this cell.", "The ground state's Fermi level lies about 0.3 eV below a gap of about 2.4 eV, with 1 hole between them for every 13 atoms.", "The crystal comes out as a metal with its U, which suits insulators: a U favours moments, and an order of charges or orbitals that would open a gap can be missed."]}, "run_times": {"this_property": ["Our DFT code, r²SCAN+U+rVV10 single point with density of states (26 atoms, 60 k-points, 480-point k-mesh for the density of states, spin-polarised): 20 min on 16 vCPUs (Intel Xeon)."]}}